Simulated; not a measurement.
{"material": "amorphous La₂Si₂O₇ on 3C-SiC", "family": "amorphous insulators on silicon, germanium and other cubic channels", "design": {"channel": "3C-SiC", "host": "La", "guest": "Si", "share": 0.5, "nitrogen": 0}, "what": "one periodic stack of amorphous La₂Si₂O₇ and 3C-SiC(001), with two interfaces", "formula": "La14C60O69Si84", "method": "A stack is periodic, with two abrupt interfaces on 3C-SiC(001), and has no native oxide, interlayer, hydrogen or fixed charge. Both of the channel's faces end in Si. The insulator has just enough extra anions to take the electrons of the faces' cut bonds. The insulator was melted and quenched between the faces by the learned potential PET-MAD, with every mass set to 25 u, under restraints that keep the channel whole, its back bonds free of anions, the anions apart and the film unpolarised. Then r²SCAN relaxed it for up to about eight steps at one k-point, with the channel's inner planes held, and lined up the two sides by the potentials at their atoms. The insulator's edges are medians over 6 cells of the glass alone, which PET-MAD quenched and r²SCAN relaxed. They are from PBE0 with 1/ε∞ of exact exchange, in one snapshot of PET-MAD's zero-point and 300 K vibrations. The channel's edges are HSE06's at r²SCAN's lattice, with the valence edge raised as spin–orbit coupling raises r²SCAN's. The code is our DFT code, but for the channel's lattice and spin–orbit shift and the glass's ε∞, which are VASP's.", "check_against_measurements": {"summary": "This method failed its check, against internal photoemission from one group on 12 channels and photoemission from seven groups on silicon. Between channels, a change in the insulator's conduction edge over the channel's valence edge was 0.68 eV off (root mean square), where 0.5 was allowed and predicting no change gives 0.70. A change of insulator was 0.69 eV off for electrons, against 0.64, and 0.87 for holes, against 0.92. Without silica, both were about twice as far off as predicting no change. Against internal photoemission, the conduction edges of insulators other than silica lay 0.5 eV too low on silicon, on average, and 0.5 eV too high on germanium. Barriers for holes were 0.7 eV too high on average, and Al₂O₃'s and HfO₂'s on silicon 0.9 to 2.3 eV too high. Nine of the alloy channels weren't compared, SiGe among them. The channel's gap, which the barrier for electrons subtracts, is unchecked, as are the density, the permittivity and the bonds.", "properties": {}}, "caveats": ["The potential feels no long-range field, and it sets where the ions near the interface end up, and so the interface's dipole. Melting eight pairs again in r²SCAN moved their mean barriers by up to 0.7 eV, and the standard errors leave that out.", "A stack has a gap if r²SCAN gives it over 0.3 eV at its one k-point. The others are averaged in, and the mean is unsound if they are the majority.", "By our own rule, a cell is partly crystallised if its cations' strongest Bragg peak is over half a perfect crystal's. Glassy ones have 0.15 to 0.4 of it, and some lie between.", "The hybrid's gaps of these glasses can miss those of real films by about 2 eV either way. Silica's is 9.9 eV against a measured 8.9 (Afanas'ev and Stesmans, 2000)."], "against_photoemission": "This very pair wasn't compared. In the check's SiO₂ on 3C-SiC, the insulator's conduction edge over the channel's valence edge is within 0.1 eV of one group's measured value, and the barrier for holes is 1.09 eV above what follows from that group's gap of the insulator. This design may miss by another amount.", "this_stack": {"electron_barrier_ev": 3.335, "hole_barrier_ev": 1.2, "r2scan_gap_at_one_k_point_ev": 2.573}, "mean_of_all_stacks": {"electron_barrier_ev": 3.373, "hole_barrier_ev": 1.16, "percent_with_a_gap": 100.0}, "partly_crystallised": false, "strongest_bragg_peak_of_the_cations": 0.288, "mean_atom_of_the_channel_faces": {"bonds_to_insulator_anions": 2.0, "bonds_to_insulator_cations": 0.0, "bonds_along_the_face": 0.0, "share_with_under_four_bonds": 0.0}, "largest_force_left_ev_angstrom": 0.202, "quench_ps": 14.4, "structure_from_learned_potential": {"lattice_angstrom": [[8.708, 4.354, 0.0], [-4.354, 8.708, 0.0], [0.0, 0.0, 30.546]], "sites_fractional": [["Si", 0.0335, 0.0155, 0.4315], ["Si", 0.3171, 0.1068, 0.4248], ["Si", 0.1831, 0.3962, 0.4252], ["Si", 0.4686, 0.4975, 0.4322], ["Si", 0.3859, 0.7984, 0.4217], ["Si", 0.6666, 0.8823, 0.4327], ["Si", 0.6041, 0.2016, 0.4276], ["Si", 0.8961, 0.3009, 0.4273], ["Si", 0.8304, 0.5995, 0.4328], ["Si", 0.1087, 0.7054, 0.424], ["C", 0.2506, 0.2519, 0.3909], ["C", 0.3504, 0.953, 0.3894], ["C", 0.4426, 0.6449, 0.3915], ["C", 0.5476, 0.3553, 0.3952], ["C", 0.6511, 0.0436, 0.3953], ["C", 0.7469, 0.7443, 0.3972], ["C", 0.8523, 0.4521, 0.3925], ["C", 0.9544, 0.1494, 0.394], ["C", 0.0538, 0.8594, 0.3933], ["C", 0.1472, 0.5505, 0.3904], ["Si", 0.1003, 0.1997, 0.3559], ["Si", 0.1997, 0.903, 0.355], ["Si", 0.2974, 0.5976, 0.3549], ["Si", 0.4012, 0.3026, 0.3564], ["Si", 0.5032, 0.9996, 0.3558], ["Si", 0.5994, 0.6954, 0.3577], ["Si", 0.6991, 0.4038, 0.3579], ["Si", 0.8024, 0.0962, 0.3582], ["Si", 0.8978, 0.8028, 0.3586], ["Si", 0.9979, 0.5, 0.3554], ["C", 0.15, 0.05, 0.3207], ["C", 0.45, 0.15, 0.3207], ["C", 0.35, 0.45, 0.3207], ["C", 0.65, 0.55, 0.3207], ["C", 0.55, 0.85, 0.3207], ["C", 0.85, 0.95, 0.3207], ["C", 0.75, 0.25, 0.3207], ["C", 0.05, 0.35, 0.3207], ["C", 0.95, 0.65, 0.3207], ["C", 0.25, 0.75, 0.3207], ["Si", 0.0, 0.0, 0.2851], ["Si", 0.3, 0.1, 0.2851], ["Si", 0.2, 0.4, 0.2851], ["Si", 0.5, 0.5, 0.2851], ["Si", 0.4, 0.8, 0.2851], ["Si", 0.7, 0.9, 0.2851], ["Si", 0.6, 0.2, 0.2851], ["Si", 0.9, 0.3, 0.2851], ["Si", 0.8, 0.6, 0.2851], ["Si", 0.1, 0.7, 0.2851], ["C", 0.25, 0.25, 0.2495], ["C", 0.35, 0.95, 0.2495], ["C", 0.45, 0.65, 0.2495], ["C", 0.55, 0.35, 0.2495], ["C", 0.65, 0.05, 0.2495], ["C", 0.75, 0.75, 0.2495], ["C", 0.85, 0.45, 0.2495], ["C", 0.95, 0.15, 0.2495], ["C", 0.05, 0.85, 0.2495], ["C", 0.15, 0.55, 0.2495], ["Si", 0.1, 0.2, 0.2138], ["Si", 0.2, 0.9, 0.2138], ["Si", 0.3, 0.6, 0.2138], ["Si", 0.4, 0.3, 0.2138], ["Si", 0.5, 1.0, 0.2138], ["Si", 0.6, 0.7, 0.2138], ["Si", 0.7, 0.4, 0.2138], ["Si", 0.8, 0.1, 0.2138], ["Si", 0.9, 0.8, 0.2138], ["Si", 1.0, 0.5, 0.2138], ["C", 0.15, 0.05, 0.1782], ["C", 0.45, 0.15, 0.1782], ["C", 0.35, 0.45, 0.1782], ["C", 0.65, 0.55, 0.1782], ["C", 0.55, 0.85, 0.1782], ["C", 0.85, 0.95, 0.1782], ["C", 0.75, 0.25, 0.1782], ["C", 0.05, 0.35, 0.1782], ["C", 0.95, 0.65, 0.1782], ["C", 0.25, 0.75, 0.1782], ["Si", 0.0, 0.0, 0.1425], ["Si", 0.3, 0.1, 0.1425], ["Si", 0.2, 0.4, 0.1425], ["Si", 0.5, 0.5, 0.1425], ["Si", 0.4, 0.8, 0.1425], ["Si", 0.7, 0.9, 0.1425], ["Si", 0.6, 0.2, 0.1425], ["Si", 0.9, 0.3, 0.1425], ["Si", 0.8, 0.6, 0.1425], ["Si", 0.1, 0.7, 0.1425], ["C", 0.25, 0.25, 0.1069], ["C", 0.35, 0.95, 0.1069], ["C", 0.45, 0.65, 0.1069], ["C", 0.55, 0.35, 0.1069], ["C", 0.65, 0.05, 0.1069], ["C", 0.75, 0.75, 0.1069], ["C", 0.85, 0.45, 0.1069], ["C", 0.95, 0.15, 0.1069], ["C", 0.05, 0.85, 0.1069], ["C", 0.15, 0.55, 0.1069], ["Si", 0.0971, 0.202, 0.072], ["Si", 0.202, 0.8996, 0.0729], ["Si", 0.3032, 0.6016, 0.0708], ["Si", 0.4005, 0.3014, 0.0727], ["Si", 0.4981, 0.0009, 0.073], ["Si", 0.5976, 0.6984, 0.0693], ["Si", 0.7035, 0.4001, 0.0697], ["Si", 0.802, 0.098, 0.0735], ["Si", 0.8995, 0.7963, 0.0728], ["Si", 0.9954, 0.4982, 0.0701], ["C", 0.152, 0.0505, 0.0389], ["C", 0.4499, 0.1512, 0.0383], ["C", 0.3515, 0.4495, 0.0352], ["C", 0.6521, 0.5495, 0.0289], ["C", 0.5434, 0.8545, 0.0357], ["C", 0.8505, 0.9468, 0.039], ["C", 0.7552, 0.2423, 0.0371], ["C", 0.0421, 0.3474, 0.0327], ["C", 0.9462, 0.6504, 0.0351], ["C", 0.2534, 0.7537, 0.0348], ["Si", 0.0085, 0.9817, 0.0073], ["Si", 0.295, 0.1165, 0.0042], ["Si", 0.1972, 0.4027, 0.0019], ["Si", 0.5037, 0.4666, 0.9978], ["Si", 0.3898, 0.8339, 0.998], ["Si", 0.6968, 0.9085, 0.0051], ["Si", 0.6059, 0.1856, 0.0053], ["Si", 0.8974, 0.2674, 0.9959], ["Si", 0.8024, 0.6284, 0.9925], ["Si", 0.1011, 0.6968, 0.0036], ["Si", 0.2246, 0.4951, 0.6029], ["O", 0.1734, 0.4079, 0.7221], ["O", 0.1577, 0.5875, 0.564], ["O", 0.127, 0.0273, 0.9], ["Si", 0.6287, 0.7707, 0.7278], ["O", 0.9685, 0.208, 0.5751], ["La", 0.8299, 0.5187, 0.7654], ["O", 0.313, 0.5771, 0.7906], ["O", 0.8333, 0.3073, 0.9501], ["Si", 0.8722, 0.6996, 0.6688], ["O", 0.0216, 0.1759, 0.6594], ["O", 0.7196, 0.3351, 0.569], ["O", 0.7717, 0.0765, 0.5374], ["O", 0.6576, 0.933, 0.7222], ["O", 0.8449, 0.2185, 0.8612], ["O", 0.3948, 0.2756, 0.7459], ["O", 0.3884, 0.4773, 0.5902], ["La", 0.774, 0.5762, 0.5488], ["O", 0.5116, 0.8436, 0.4531], ["La", 0.44, 0.7482, 0.8181], ["O", 0.8958, 0.85, 0.8546], ["O", 0.5396, 0.6422, 0.8813], ["O", 0.2814, 0.9031, 0.7592], ["O", 0.9576, 0.6202, 0.7063], ["La", 0.4255, 0.0059, 0.7008], ["O", 0.5774, 0.6739, 0.573], ["O", 0.4612, 0.0513, 0.6078], ["O", 0.6615, 0.7106, 0.7754], ["Si", 0.2497, 0.2682, 0.7139], ["O", 0.3403, 0.9819, 0.9771], ["O", 0.5286, 0.5563, 0.4769], ["O", 0.9566, 0.0029, 0.4779], ["O", 0.7514, 0.2472, 0.4524], ["O", 0.1689, 0.1369, 0.7369], ["O", 0.3026, 0.8526, 0.5641], ["O", 0.4671, 0.7493, 0.7153], ["La", 0.8983, 0.0427, 0.9023], ["La", 0.4772, 0.6543, 0.6411], ["O", 0.7349, 0.8776, 0.4808], ["Si", 0.2282, 0.9729, 0.8624], ["O", 0.9014, 0.8325, 0.5459], ["La", 0.385, 0.6528, 0.5264], ["Si", 0.1699, 0.0176, 0.7733], ["O", 0.7428, 0.7805, 0.9751], ["O", 0.1813, 0.0631, 0.5979], ["O", 0.0423, 0.3492, 0.4527], ["Si", 0.4152, 0.6383, 0.9159], ["O", 0.082, 0.3775, 0.863], ["Si", 0.0877, 0.1981, 0.6123], ["La", 0.6612, 0.4082, 0.896], ["O", 0.248, 0.2578, 0.9774], ["Si", 0.0035, 0.826, 0.8153], ["O", 0.15, 0.5523, 0.9764], ["La", 0.0298, 0.6024, 0.8877], ["La", 0.3041, 0.3605, 0.8228], ["Si", 0.9372, 0.3376, 0.8383], ["O", 0.2508, 0.7492, 0.4524], ["La", 0.0696, 0.7938, 0.5971], ["O", 0.4576, 0.5124, 0.9492], ["O", 0.2715, 0.6147, 0.8919], ["O", 0.4806, 0.3329, 0.8626], ["O", 0.015, 0.9485, 0.7776], ["O", 0.7474, 0.1352, 0.6223], ["O", 0.0046, 0.673, 0.7964], ["O", 0.1842, 0.0594, 0.4531], ["O", 0.5095, 0.4406, 0.6811], ["O", 0.3066, 0.8764, 0.6474], ["Si", 0.8449, 0.9484, 0.513], ["O", 0.2271, 0.5942, 0.6463], ["O", 0.7098, 0.6899, 0.6871], ["O", 0.0504, 0.842, 0.9775], ["O", 0.7795, 0.5346, 0.4773], ["O", 0.4201, 0.758, 0.953], ["O", 0.9637, 0.1138, 0.9781], ["O", 0.8854, 0.6342, 0.6205], ["O", 0.2111, 0.0875, 0.8206], ["Si", 0.3221, 0.9677, 0.6018], ["O", 0.3173, 0.2097, 0.6698], ["O", 0.6009, 0.1972, 0.6958], ["O", 0.637, 0.388, 0.7588], ["O", 0.9516, 0.3228, 0.7867], ["O", 0.5603, 0.318, 0.977], ["O", 0.316, 0.4441, 0.4542], ["O", 0.9766, 0.6666, 0.453], ["O", 0.8615, 0.5726, 0.9471], ["La", 0.1933, 0.638, 0.7282], ["O", 0.6557, 0.0483, 0.9765], ["O", 0.8457, 0.4812, 0.8483], ["Si", 0.803, 0.1909, 0.5751], ["Si", 0.5407, 0.3334, 0.7212], ["O", 0.9249, 0.8585, 0.6649], ["O", 0.4575, 0.1528, 0.4527], ["O", 0.3839, 0.9283, 0.8668], ["La", 0.5241, 0.2724, 0.6195], ["La", 0.837, 0.0801, 0.6901], ["O", 0.1675, 0.3423, 0.6079], ["O", 0.1547, 0.832, 0.8409]]}, "structure_after_r2scan": {"lattice_angstrom": [[8.708, 4.354, 0.0], [-4.354, 8.708, 0.0], [0.0, 0.0, 30.546]], "sites_fractional": [["Si", 0.0343, 0.0159, 0.4293], ["Si", 0.3171, 0.1063, 0.4238], ["Si", 0.1846, 0.395, 0.4241], ["Si", 0.4675, 0.4965, 0.4304], ["Si", 0.3876, 0.7976, 0.4206], ["Si", 0.6704, 0.8859, 0.4332], ["Si", 0.6039, 0.2019, 0.4265], ["Si", 0.8972, 0.3002, 0.4264], ["Si", 0.8292, 0.6003, 0.4337], ["Si", 0.1108, 0.7048, 0.4237], ["C", 0.2505, 0.2506, 0.3898], ["C", 0.3516, 0.9526, 0.3887], ["C", 0.4431, 0.6448, 0.3902], ["C", 0.5475, 0.3548, 0.394], ["C", 0.6518, 0.0437, 0.3947], ["C", 0.7485, 0.7462, 0.3977], ["C", 0.8516, 0.4532, 0.3928], ["C", 0.9549, 0.1497, 0.3926], ["C", 0.0551, 0.8585, 0.3926], ["C", 0.1479, 0.5503, 0.3898], ["Si", 0.1006, 0.1997, 0.3555], ["Si", 0.2005, 0.903, 0.3549], ["Si", 0.2975, 0.5976, 0.3547], ["Si", 0.4011, 0.3024, 0.3561], ["Si", 0.5041, 0.9995, 0.3558], ["Si", 0.6003, 0.6963, 0.3579], ["Si", 0.6993, 0.4039, 0.3579], ["Si", 0.8024, 0.0964, 0.358], ["Si", 0.8986, 0.8025, 0.3588], ["Si", 0.9976, 0.5005, 0.3558], ["C", 0.15, 0.05, 0.3207], ["C", 0.45, 0.15, 0.3207], ["C", 0.35, 0.45, 0.3207], ["C", 0.65, 0.55, 0.3207], ["C", 0.55, 0.85, 0.3207], ["C", 0.85, 0.95, 0.3207], ["C", 0.75, 0.25, 0.3207], ["C", 0.05, 0.35, 0.3207], ["C", 0.95, 0.65, 0.3207], ["C", 0.25, 0.75, 0.3207], ["Si", 0.0, 0.0, 0.2851], ["Si", 0.3, 0.1, 0.2851], ["Si", 0.2, 0.4, 0.2851], ["Si", 0.5, 0.5, 0.2851], ["Si", 0.4, 0.8, 0.2851], ["Si", 0.7, 0.9, 0.2851], ["Si", 0.6, 0.2, 0.2851], ["Si", 0.9, 0.3, 0.2851], ["Si", 0.8, 0.6, 0.2851], ["Si", 0.1, 0.7, 0.2851], ["C", 0.25, 0.25, 0.2495], ["C", 0.35, 0.95, 0.2495], ["C", 0.45, 0.65, 0.2495], ["C", 0.55, 0.35, 0.2495], ["C", 0.65, 0.05, 0.2495], ["C", 0.75, 0.75, 0.2495], ["C", 0.85, 0.45, 0.2495], ["C", 0.95, 0.15, 0.2495], ["C", 0.05, 0.85, 0.2495], ["C", 0.15, 0.55, 0.2495], ["Si", 0.1, 0.2, 0.2138], ["Si", 0.2, 0.9, 0.2138], ["Si", 0.3, 0.6, 0.2138], ["Si", 0.4, 0.3, 0.2138], ["Si", 0.5, 1.0, 0.2138], ["Si", 0.6, 0.7, 0.2138], ["Si", 0.7, 0.4, 0.2138], ["Si", 0.8, 0.1, 0.2138], ["Si", 0.9, 0.8, 0.2138], ["Si", 1.0, 0.5, 0.2138], ["C", 0.15, 0.05, 0.1782], ["C", 0.45, 0.15, 0.1782], ["C", 0.35, 0.45, 0.1782], ["C", 0.65, 0.55, 0.1782], ["C", 0.55, 0.85, 0.1782], ["C", 0.85, 0.95, 0.1782], ["C", 0.75, 0.25, 0.1782], ["C", 0.05, 0.35, 0.1782], ["C", 0.95, 0.65, 0.1782], ["C", 0.25, 0.75, 0.1782], ["Si", 0.0, 0.0, 0.1425], ["Si", 0.3, 0.1, 0.1425], ["Si", 0.2, 0.4, 0.1425], ["Si", 0.5, 0.5, 0.1425], ["Si", 0.4, 0.8, 0.1425], ["Si", 0.7, 0.9, 0.1425], ["Si", 0.6, 0.2, 0.1425], ["Si", 0.9, 0.3, 0.1425], ["Si", 0.8, 0.6, 0.1425], ["Si", 0.1, 0.7, 0.1425], ["C", 0.25, 0.25, 0.1069], ["C", 0.35, 0.95, 0.1069], ["C", 0.45, 0.65, 0.1069], ["C", 0.55, 0.35, 0.1069], ["C", 0.65, 0.05, 0.1069], ["C", 0.75, 0.75, 0.1069], ["C", 0.85, 0.45, 0.1069], ["C", 0.95, 0.15, 0.1069], ["C", 0.05, 0.85, 0.1069], ["C", 0.15, 0.55, 0.1069], ["Si", 0.0973, 0.2006, 0.0716], ["Si", 0.2019, 0.8999, 0.0726], ["Si", 0.3037, 0.6016, 0.0706], ["Si", 0.4007, 0.3021, 0.0722], ["Si", 0.4975, 0.0007, 0.0723], ["Si", 0.5977, 0.6986, 0.0689], ["Si", 0.7036, 0.3996, 0.0694], ["Si", 0.8025, 0.0979, 0.0728], ["Si", 0.899, 0.7967, 0.0725], ["Si", 0.9956, 0.4981, 0.0701], ["C", 0.1509, 0.0493, 0.0383], ["C", 0.4493, 0.1527, 0.0379], ["C", 0.353, 0.4506, 0.0343], ["C", 0.6524, 0.5485, 0.0294], ["C", 0.5425, 0.8535, 0.035], ["C", 0.8501, 0.9462, 0.0383], ["C", 0.7558, 0.2429, 0.0361], ["C", 0.043, 0.3472, 0.0331], ["C", 0.9461, 0.6502, 0.0351], ["C", 0.2533, 0.7536, 0.0353], ["Si", 0.0071, 0.979, 0.006], ["Si", 0.2948, 0.1165, 0.0036], ["Si", 0.1971, 0.4032, 0.0019], ["Si", 0.5069, 0.4683, 0.9966], ["Si", 0.3876, 0.8327, 0.9975], ["Si", 0.6959, 0.9088, 0.0039], ["Si", 0.6047, 0.1863, 0.0045], ["Si", 0.9008, 0.2677, 0.9957], ["Si", 0.8001, 0.6278, 0.9931], ["Si", 0.1017, 0.6965, 0.0041], ["Si", 0.2501, 0.5399, 0.5985], ["O", 0.2079, 0.4661, 0.7214], ["O", 0.1858, 0.6338, 0.559], ["O", 0.2286, 0.1082, 0.9004], ["Si", 0.6617, 0.8242, 0.7232], ["O", 0.9994, 0.2237, 0.5702], ["La", 0.8727, 0.596, 0.7663], ["O", 0.3545, 0.6406, 0.7877], ["O", 0.8583, 0.3124, 0.9477], ["Si", 0.9115, 0.7537, 0.6685], ["O", 0.0606, 0.2102, 0.6546], ["O", 0.7563, 0.3611, 0.5652], ["O", 0.79, 0.0952, 0.5375], ["O", 0.6895, 0.9855, 0.7158], ["O", 0.8441, 0.2628, 0.8536], ["O", 0.4372, 0.3449, 0.7432], ["O", 0.413, 0.5155, 0.5863], ["La", 0.8326, 0.5965, 0.5501], ["O", 0.5139, 0.8422, 0.452], ["La", 0.49, 0.8029, 0.8188], ["O", 0.9861, 0.9126, 0.8689], ["O", 0.5397, 0.6648, 0.8805], ["O", 0.327, 0.9561, 0.7581], ["O", 0.0033, 0.699, 0.7092], ["La", 0.4584, 0.0649, 0.6996], ["O", 0.6275, 0.6861, 0.5703], ["O", 0.4982, 0.0848, 0.6164], ["O", 0.6951, 0.776, 0.7722], ["Si", 0.2903, 0.3292, 0.7132], ["O", 0.3413, 0.9819, 0.9772], ["O", 0.5301, 0.5578, 0.4737], ["O", 0.9527, 0.0097, 0.4742], ["O", 0.7513, 0.248, 0.4504], ["O", 0.2159, 0.1925, 0.7373], ["O", 0.3586, 0.8843, 0.5706], ["O", 0.5022, 0.7996, 0.7089], ["La", 0.0006, 0.1453, 0.8977], ["La", 0.5106, 0.7028, 0.6358], ["O", 0.7302, 0.8939, 0.4827], ["Si", 0.3172, 0.0458, 0.8615], ["O", 0.9215, 0.8497, 0.5439], ["La", 0.4321, 0.6874, 0.5251], ["Si", 0.2224, 0.0739, 0.7746], ["O", 0.7388, 0.7772, 0.9754], ["O", 0.2313, 0.1169, 0.5908], ["O", 0.0436, 0.3481, 0.4511], ["Si", 0.4157, 0.6403, 0.9142], ["O", 0.0781, 0.3947, 0.8668], ["Si", 0.1211, 0.237, 0.6072], ["La", 0.6723, 0.4183, 0.8939], ["O", 0.2449, 0.2584, 0.9773], ["Si", 0.0813, 0.8813, 0.8268], ["O", 0.1491, 0.5527, 0.9765], ["La", 0.0289, 0.6363, 0.8926], ["La", 0.31, 0.4305, 0.8228], ["Si", 0.9411, 0.385, 0.8352], ["O", 0.2535, 0.7496, 0.451], ["La", 0.1053, 0.8371, 0.5962], ["O", 0.4734, 0.5209, 0.9476], ["O", 0.2731, 0.6053, 0.8902], ["O", 0.489, 0.3727, 0.8586], ["O", 0.0737, 0.0017, 0.7873], ["O", 0.7777, 0.1708, 0.6208], ["O", 0.0549, 0.7266, 0.8107], ["O", 0.1842, 0.058, 0.4514], ["O", 0.544, 0.4968, 0.675], ["O", 0.3086, 0.9341, 0.6511], ["Si", 0.8506, 0.9617, 0.5128], ["O", 0.2574, 0.644, 0.6408], ["O", 0.7493, 0.7363, 0.6856], ["O", 0.0531, 0.8391, 0.9766], ["O", 0.7799, 0.5447, 0.4796], ["O", 0.3985, 0.7584, 0.9512], ["O", 0.9645, 0.1121, 0.977], ["O", 0.9335, 0.6717, 0.6229], ["O", 0.2786, 0.1514, 0.8188], ["Si", 0.3555, 0.0106, 0.6056], ["O", 0.3503, 0.2726, 0.6676], ["O", 0.6385, 0.2582, 0.693], ["O", 0.6863, 0.4645, 0.7505], ["O", 0.981, 0.389, 0.7849], ["O", 0.564, 0.3197, 0.9757], ["O", 0.3188, 0.4393, 0.4518], ["O", 0.9786, 0.6661, 0.4524], ["O", 0.8546, 0.573, 0.947], ["La", 0.2486, 0.6993, 0.7239], ["O", 0.6522, 0.049, 0.9769], ["O", 0.8562, 0.5296, 0.8479], ["Si", 0.833, 0.2143, 0.5729], ["Si", 0.5815, 0.398, 0.7174], ["O", 0.953, 0.9121, 0.6586], ["O", 0.4577, 0.1523, 0.4511], ["O", 0.4736, 0.0032, 0.8611], ["La", 0.5578, 0.3177, 0.6175], ["La", 0.8709, 0.1322, 0.6878], ["O", 0.177, 0.3928, 0.6017], ["O", 0.2421, 0.8977, 0.8443]]}, "definitions": "The barrier for holes is the channel's valence edge less the insulator's, and that for electrons is the insulator's conduction edge less the channel's. By our own rule, the glass's valence edge passes over one filled level for every 20 anions, which in oxides usually puts it 0.2 to 0.7 eV under the highest, and with nitrogen can put it further. Its conduction edge passes over up to as many empty levels that are spread over fewer than ten atoms.", "run_times": ["r²SCAN and HSE06 on the channel's crystal in our DFT code (8 atoms): 9 s on 16 vCPUs (AMD EPYC).", "melt, quench and vibrations of the glass with PET-MAD, 6 runs (99 atoms): 2,179 to 2,580 s each on 4 vCPUs (AMD EPYC).", "r²SCAN relaxation of the glass in our DFT code, 6 runs (99 atoms): 121 to 336 s each on 16 vCPUs (AMD EPYC, Intel Xeon).", "levels of the glass in our DFT code, once with HSE06 and twice with dielectric-dependent PBE0, 6 runs (99 atoms): 197 to 767 s each on 16 vCPUs (AMD EPYC, Intel Xeon).", "melt and quench of the insulator on the channel with PET-MAD, 10 runs (227 atoms): 1,191 to 1,538 s each on 16 vCPUs (AMD EPYC, Intel Xeon).", "r²SCAN relaxation of the stack in our DFT code, 10 runs (227 atoms): 80 to 244 s each on 16 vCPUs (AMD EPYC, Intel Xeon)."]}